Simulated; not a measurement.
{"formula": "AlGeSe3", "space_group": "P-31m", "property": "lattice thermal conductivity", "of": {"temperature_K": 300}, "method": {"name": "the phonons' Boltzmann equation with three-phonon, four-phonon and isotope scattering, and wave-like tunnelling between branches, on forces from r²SCAN+rVV10", "program": "The DFT code, phono3py 4.13 and FourPhonon 1.3, with our own scripts for the force constants", "known_error": "In our test of r²SCAN+rVV10 near 300 K on 14 crystals of layers or chains, and none of molecules, it was typically a factor of 1.4 from the measured value, and mostly too high."}, "notes": ["The crystal is taken as perfectly ordered, and any mixing of its elements on one kind of site, as in a solid solution, would usually lower the conductivity, and greatly if their masses differ widely.", "The conductivity is a mean over directions, for the perfect lattice as it is at 0 K, whether or not that survives to this temperature.", "The force constants were fitted to the forces in 96 randomly displaced supercells, with Born charges found by perturbation theory with r²SCAN.", "Across weak bonds the value is the least sure: in three layered crystals, other random supercells moved it by 11 to 24%, and the ratio of the best direction to the worst by up to 37%.", "The strongest bonds set the cubic forces' share, which says little of a loosely held atom.", "The carriers' medians are weighted by the heat that each mode carries, and that of the free path needn't be the product of the other two. These medians follow whichever modes still carry the heat, so more scattering can raise them.", "The carriers' speed along a direction is only its part that way, and the figures that name no direction are of the mean.", "Branches are counted from the lowest at each wavevector.", "The phonons' mesh has 1,089 wavevectors, and a listed mode's share of the heat is that of all its equivalent wavevectors together. The modes nearest Γ also stand for the longer waves that the mesh misses, so their shares, and those of the lowest frequencies, depend on the mesh.", "Tunnelling between branches is in the conductivity, and is left out of the shares of the heat and of the medians.", "Wavevectors q are in the reciprocal axes of the conventional cell.", "The remaining notes are on the crystal's structure and ground state.", "The gap in r²SCAN+rVV10 is typically 20 to 30% too narrow, by our tests."], "values": {"conductivity_W_per_m_K": 6.4, "conductivity_by_axis_W_per_m_K": {"a": 8.8, "b": 8.8, "c": 1.6}, "isotopically_pure_conductivity_W_per_m_K": 6.5, "conductivity_in_100_nm_grains_W_per_m_K": 3.7, "conductivity_by_axis_within_one_100_nm_grain_W_per_m_K": {"a": 5.2, "b": 5.2, "c": 0.73}, "frequency_below_which_heat_is_carried_in_100_nm_grains_cm-1": {"50%": 54, "90%": 102}, "percent_of_heat_by_the_lowest_three_branches_in_100_nm_grains": 81, "lattice_thermal_diffusivity_mm2_per_s": 3.9, "isochoric_heat_capacity_MJ_per_m3_K": 1.64, "heat_carriers": {"median_free_path_nm": 75, "median_speed_km_per_s": 2.8, "median_lifetime_ps": 19, "percent_of_heat_capacity_that_carries_half_the_heat": 1.1}, "heat_carriers_along_the_best_direction": {"median_speed_km_per_s": 2.5, "median_lifetime_ps": 19, "percent_of_heat_capacity_that_carries_half_the_heat": 0.68}, "heat_carriers_along_the_worst_direction": {"median_speed_km_per_s": 1.7, "median_lifetime_ps": 55, "percent_of_heat_capacity_that_carries_half_the_heat": 0.11}, "frequency_below_which_heat_is_carried_cm-1": {"50%": 46, "90%": 87}, "percent_of_heat_by_frequency_cm-1": {"0 to 20": 12, "20 to 40": 34, "40 to 60": 28, "60 to 80": 15, "80 to 100": 6, "100 to 120": 3, "over 120": 3}, "percent_of_heat_by_branch": {"1": 21, "2": 28, "3": 40, "4": 2, "5": 3, "6": 1, "7 to 30": 5}, "modes_that_carry_the_most_heat": [{"branch": 3, "at": "q = (1/11, 0, 1/9)", "equivalent_wavevectors": 12, "frequency_cm-1": 30, "speed_km_per_s": 5.0, "lifetime_ps": 52, "percent_of_heat": 6.4}, {"branch": 3, "at": "q = (1/11, 0, 0)", "equivalent_wavevectors": 6, "frequency_cm-1": 29, "speed_km_per_s": 5.1, "lifetime_ps": 62, "percent_of_heat": 4.4}, {"branch": 2, "at": "q = (1/11, 0, 1/9)", "equivalent_wavevectors": 12, "frequency_cm-1": 18, "speed_km_per_s": 3.0, "lifetime_ps": 68, "percent_of_heat": 3.2}, {"branch": 1, "at": "q = (1/11, 0, 1/9)", "equivalent_wavevectors": 12, "frequency_cm-1": 15, "speed_km_per_s": 2.2, "lifetime_ps": 110, "percent_of_heat": 2.6}, {"branch": 3, "at": "q = (1/11, 0, 2/9)", "equivalent_wavevectors": 12, "frequency_cm-1": 32, "speed_km_per_s": 4.1, "lifetime_ps": 37, "percent_of_heat": 2.5}, {"branch": 2, "at": "q = (1/11, 0, 1/3)", "equivalent_wavevectors": 12, "frequency_cm-1": 31, "speed_km_per_s": 4.0, "lifetime_ps": 36, "percent_of_heat": 2.2}, {"branch": 2, "at": "q = (1/11, 0, 4/9)", "equivalent_wavevectors": 12, "frequency_cm-1": 33, "speed_km_per_s": 4.3, "lifetime_ps": 29, "percent_of_heat": 2.1}, {"branch": 2, "at": "q = (1/11, 0, 0)", "equivalent_wavevectors": 6, "frequency_cm-1": 17, "speed_km_per_s": 3.1, "lifetime_ps": 75, "percent_of_heat": 2.1}], "heat_capacity_weighted_anharmonic_linewidth_percent_of_frequency": 2.1, "cubic_forces_at_classical_thermal_displacements_percent_of_harmonic": 16, "four_phonon_percent_of_heat_carrying_phonons_scattering": 4, "tunnelling_percent_of_conductivity": 3}, "structure": {"cell": {"a": 6.364, "c": 6.694}, "sites": [["Al", "2c", "1/3", "2/3", 0], ["Ge", "2e", 0, 0, 0.174], ["Se", "6k", 0.3641, 0, 0.2441]], "relaxed_in": "r²SCAN+rVV10", "starting_structure": "a calculated one, made by putting other elements into a structure from the Materials Project or the Crystallography Open Database and relaxing it with the learned potential PET-OMat"}, "ground_state": {"method": "r²SCAN+rVV10", "program": "dft", "energy_above_hull_meV_per_atom": 12, "magnetic_order": "none"}, "notes_on_the_results": {"notes": ["The conductivity would be 4% higher without four-phonon scattering, and 4% lower in the relaxation-time approximation.", "Our own correction for the longest sound waves, which phono3py's mesh samples poorly, gives 9% of the conductivity.", "The grains' walls are taken to scatter every phonon. The conductivity in grains includes 0.17 W/(m K) of tunnelling, which was calculated again with the walls' scattering added to the modes' widths. The values by axis within one grain include tunnelling.", "By the fitted force constants, the lowest optical mode at Γ is 85 cm⁻¹, moving the atoms mostly along c, with 63% of its kinetic energy on Ge and 30% on Se; and the lowest mode of the waves that double the cell, at A, is 16 cm⁻¹, moving the atoms mostly perpendicular to c, with 70% of its kinetic energy on Se and 21% on Ge. Under 40 cm⁻¹ the fit can be off by tens of cm⁻¹, and can hide a weak instability. A mode can be low because its atoms are heavy, so these shares needn't show which atom is held most loosely.", "A separate calculation of its harmonic spectrum, by frozen waves, found no imaginary mode at its own wavevectors."]}, "run_times": {"this_property": ["Drawing of randomly displaced supercells: 1 s on 4 vCPUs (AMD EPYC).", "r²SCAN+rVV10 single point, 94 runs: from 6 s (30 atoms, 9 k-points) to 47 s (50 atoms, 12 k-points) on 16 vCPUs, summing to 22 min.", "r²SCAN+rVV10 single point, 6 runs (30 atoms, 2×2×2 k-mesh): 24 to 26 s each on 4 vCPUs (AMD EPYC), summing to 2.6 min.", "r²SCAN DFPT permittivity and Born charges with their ground state (10 atoms, 81 k-points, further k-points of its own for the field's response): 26 s on 16 vCPUs (AMD EPYC).", "phono3py and FourPhonon, phonon Boltzmann transport with three-phonon scattering and randomly sampled four-phonon processes, after a fit of force constants to given forces (10 atoms, 1,089 three-phonon q-points): 4.7 min on 16 vCPUs (AMD EPYC).", "Together these used 7.3 vCPU-hours."]}}